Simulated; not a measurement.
{"material": "amorphous SiO₂/largely crystalline HfO₂ with an oxide layer of 50% Hg and 50% Mo", "family": "dipole layers between amorphous silica and largely crystalline hafnia", "design": {"dopant": "Mo", "codopant": "Hg", "share": 50}, "added_cations_1e14_per_cm2": {"Hg": 3.63, "Mo": 3.63}, "method": "Learned potentials made this structure. NEP89 quenched the two films, and PET-MAD relaxed them, and then, with every mass set to 25 u, melted the middle of the stack at 5000 K, held it at 3200 K for 4.5 ps, cooled it to 1400 K in 9 ps and then to 100 K, and relaxed it. r²SCAN at 500 eV (PAW, Γ point, dipole correction) then relaxed it for up to 12 steps, towards 0.12 eV/Å. Atoms tagged 0 stayed where the potentials put them, and those tagged 2 moved as one body. The undoped stacks' and crystalline oxides' values were calculated beforehand in the DFT code, with the same PAW files. A threshold shift is the vacuum step of a blank, which is the same stack with a layer of HfO₂, less this stack's.", "check_against_measurements": "This method missed its check: for six elements, differences between mean shifts were 0.32 V off, where 0.25 was allowed and predicting no change gives 0.44. That supports a large change's direction, and not its size. The other quantities are unchecked. No measured shift was compared for Hg. No measured shift was compared for Mo.", "limits": "There is no silicon channel, gate metal or fixed charge, and the layer was put at the interface by hand. The potentials have no explicit long-range electrostatics. PET-MAD's energies favour large dipoles more than r²SCAN's do, so it probably exaggerates differences between layers. The slab's free faces can set its gap. The melt's height is fixed by an assumed volume for each oxide, which the added thickness mostly repeats.", "note": "This is one small glass. Its step scatters from glass to glass by 0.6 to 1.2 V, depending on the layer, so only the mean of many is a prediction. A state's shares are as the DFT code divides it among the atoms, and another division would give other shares.", "zero_of_the_shifts": "The blank only adds HfO₂ to HfO₂, which should shift nothing, yet its vacuum step lies 0.26 ± 0.05 V from that of the stack with no layer, for an unknown cause. So the zero of these shifts is unsure by about that much, and those from the blank were mostly more negative than the measured ones.", "threshold_shift_of_all_cells_V": {"mean": -0.669, "standard_error": 0.073, "cells": 98, "mean_from_the_stack_with_no_layer": -0.416}, "r2SCAN": {"vacuum_step_hafnia_less_silica_eV": -1.225, "slab_gap_eV": 2.079, "highest_filled_state_shares": {"Si": 0.0, "O": 0.86, "Hf": 0.0, "Hg": 0.13, "Mo": 0.01}, "lowest_empty_state_shares": {"Si": 0.0, "O": 0.39, "Hf": 0.02, "Hg": 0.03, "Mo": 0.56}, "threshold_shift_V": -0.303, "largest_force_left_eV_per_angstrom": 0.117, "dopants": {"Hg": {"effective_coordination_number": 1.53, "oxygen_bond_angstrom": 2.04, "share_of_its_oxygens_on_Si": 0.17, "share_of_its_oxygens_on_Hf": 0.17}, "Mo": {"effective_coordination_number": 3.9, "oxygen_bond_angstrom": 1.786, "share_of_its_oxygens_on_Si": 0.06, "share_of_its_oxygens_on_Hf": 0.5}}, "Si_O_Si_bridges": 47, "oxygens_on_one_Si": 2, "O_O_bonds": 1}, "structure_from_the_learned_potentials": {"cell_angstrom": [10.5, 10.5, 30.0], "elements": "Si O O O O O O O O O Si O Si O O Si Si Si O O O O Si O O O O O Si O O Si O O O Si Si O O O O O O O O Si O Si O O Si Si Si O Si Si Si Si O O Si O O Si O O O Si O O Si O O O Hf Hf Hf O O Hf Hf O O O O Hf O O O Hf O O Hf O O O Hf O O Hf Hf Hf O Hf O O O O Hf O Hf O O O Hf Hf O O O O Hf O Hf O Hf O O O O Hf O O O O O O O Hf O O O O Hf Hf O O Hg Hg O Mo Hg O O O O O O Mo Mo O O O Hg Mo O O O O", "tags": "101111111000101100001001001001001111110001001000101111111000110011000111211211111111222211121212121221211221222221112122212122121222112111211222111111111111111111111111", "positions_angstrom": [[6.814, 4.295, 11.546], [1.604, 3.578, 8.626], [9.001, 1.67, 9.54], [10.255, 3.632, 10.604], [7.604, 5.608, 12.015], [8.175, 9.68, 9.809], [7.309, 0.325, 12.007], [5.961, 4.603, 10.183], [5.62, 9.364, 10.517], [5.848, 6.997, 8.989], [1.526, 3.075, 7.093], [8.261, 9.441, 5.362], [9.237, 2.414, 10.932], [1.726, 1.472, 7.028], [9.851, 6.846, 11.942], [0.576, 7.839, 11.648], [8.939, 3.014, 6.008], [4.393, 4.19, 7.035], [9.164, 0.213, 7.485], [5.529, 4.785, 5.977], [4.065, 0.937, 10.592], [5.599, 0.946, 6.191], [9.341, 0.075, 5.867], [0.219, 9.28, 12.315], [7.541, 5.536, 7.546], [2.897, 3.779, 6.43], [3.896, 2.319, 12.916], [0.413, 10.182, 5.606], [8.28, 0.438, 8.806], [1.966, 7.224, 12.215], [4.138, 5.215, 8.268], [7.196, 8.347, 5.994], [1.72, 5.278, 10.595], [7.527, 8.166, 11.817], [0.866, 0.135, 10.141], [0.596, 0.254, 11.764], [1.509, 9.308, 9.445], [5.798, 4.01, 12.755], [1.435, 9.415, 7.846], [3.192, 10.084, 5.957], [8.231, 4.339, 5.305], [9.981, 1.406, 11.979], [5.116, 2.912, 7.731], [6.744, 0.899, 8.52], [8.379, 6.728, 9.742], [7.1, 5.345, 5.987], [7.702, 2.66, 7.032], [7.386, 6.855, 8.49], [3.026, 9.122, 9.99], [7.171, 6.848, 5.306], [1.294, 3.795, 10.176], [4.975, 5.756, 9.552], [3.085, 1.629, 11.685], [7.849, 3.071, 11.433], [4.351, 10.03, 9.8], [8.354, 6.856, 11.361], [7.139, 9.55, 11.069], [1.708, 10.411, 6.589], [7.702, 8.119, 7.524], [9.097, 1.572, 5.216], [4.313, 3.834, 13.315], [3.26, 4.908, 12.746], [4.488, 10.1, 8.186], [6.295, 1.896, 7.329], [0.698, 8.04, 10.029], [2.052, 0.616, 12.397], [5.653, 8.899, 6.012], [4.717, 10.113, 6.577], [10.487, 3.394, 6.519], [2.251, 2.784, 10.968], [2.762, 5.956, 11.612], [4.065, 6.354, 10.74], [4.753, 5.968, 24.783], [1.253, 6.032, 21.131], [5.234, 6.02, 19.388], [6.192, 9.471, 23.257], [0.044, 2.425, 19.434], [4.2, 4.212, 19.097], [2.575, 7.987, 15.096], [7.919, 0.744, 20.658], [2.69, 7.691, 20.678], [6.958, 8.411, 15.14], [7.442, 6.448, 16.843], [6.537, 0.714, 19.207], [2.311, 5.97, 24.732], [0.941, 2.47, 23.251], [10.003, 9.469, 24.783], [5.077, 0.72, 22.965], [3.784, 5.936, 20.874], [5.163, 2.28, 19.343], [8.978, 9.488, 20.918], [10.326, 7.72, 22.969], [5.238, 9.489, 19.476], [5.078, 7.718, 22.97], [3.327, 6.894, 14.542], [10.327, 4.22, 22.967], [10.442, 9.538, 19.377], [2.311, 2.47, 24.725], [0.488, 9.653, 17.337], [8.857, 4.218, 24.36], [6.194, 2.469, 23.262], [7.864, 4.22, 20.669], [10.003, 5.969, 24.783], [7.974, 7.721, 20.672], [3.758, 9.45, 20.952], [5.077, 4.218, 22.969], [2.353, 0.717, 22.77], [5.043, 2.687, 17.287], [0.942, 5.97, 23.257], [2.311, 9.473, 24.73], [3.605, 4.217, 24.358], [7.562, 2.472, 24.739], [7.605, 4.215, 22.776], [6.882, 4.66, 18.83], [2.677, 4.187, 20.679], [0.051, 5.927, 19.456], [7.605, 0.725, 22.776], [1.246, 2.447, 21.143], [7.604, 7.719, 22.775], [4.752, 9.468, 24.781], [3.605, 0.718, 24.355], [9.013, 2.519, 20.898], [6.191, 5.968, 23.259], [6.474, 5.98, 21.066], [3.606, 7.718, 24.359], [7.562, 9.473, 24.73], [6.474, 9.402, 21.102], [2.355, 4.221, 22.771], [1.213, 9.368, 21.015], [8.856, 7.719, 24.359], [10.005, 2.468, 24.78], [10.326, 0.719, 22.965], [9.978, 5.719, 17.332], [1.269, 4.21, 19.271], [4.752, 2.467, 24.784], [3.752, 2.429, 20.833], [8.167, 3.784, 16.247], [2.636, 0.68, 20.679], [7.562, 5.97, 24.732], [9.326, 0.729, 19.185], [9.038, 5.9, 20.878], [2.354, 7.719, 22.775], [0.942, 9.47, 23.255], [8.857, 0.719, 24.36], [1.321, 0.757, 19.211], [8.365, 9.338, 17.316], [2.113, 7.632, 17.021], [5.193, 7.566, 14.63], [0.175, 2.231, 17.334], [8.358, 4.962, 17.427], [4.509, 0.683, 15.548], [2.696, 0.927, 16.552], [4.155, 7.742, 19.168], [0.364, 0.713, 14.983], [4.038, 0.625, 19.11], [9.236, 4.136, 19.031], [4.449, 4.006, 14.925], [4.184, 4.218, 16.762], [7.058, 8.349, 16.976], [6.709, 7.737, 19.008], [1.5, 7.453, 18.978], [4.819, 5.839, 17.204], [6.266, 0.476, 13.744], [0.92, 0.775, 16.577], [2.51, 4.221, 16.864], [6.445, 2.624, 20.982], [9.477, 7.707, 19.239], [5.553, 9.281, 17.322]]}, "structure_after_r2SCAN": {"cell_angstrom": [10.5, 10.5, 30.0], "elements": "Si O O O O O O O O O Si O Si O O Si Si Si O O O O Si O O O O O Si O O Si O O O Si Si O O O O O O O O Si O Si O O Si Si Si O Si Si Si Si O O Si O O Si O O O Si O O Si O O O Hf Hf Hf O O Hf Hf O O O O Hf O O O Hf O O Hf O O O Hf O O Hf Hf Hf O Hf O O O O Hf O Hf O O O Hf Hf O O O O Hf O Hf O Hf O O O O Hf O O O O O O O Hf O O O O Hf Hf O O Hg Hg O Mo Hg O O O O O O Mo Mo O O O Hg Mo O O O O", "tags": "101111111000101100001001001001001111110001001000101111111000110011000111211211111111222211121212121221211221222221112122212122121222112111211222111111111111111111111111", "positions_angstrom": [[6.796, 4.273, 11.563], [1.604, 3.578, 8.626], [9.004, 1.682, 9.516], [10.236, 3.632, 10.606], [7.636, 5.56, 12.004], [8.173, 9.717, 9.856], [7.232, 0.239, 12.131], [5.93, 4.598, 10.21], [5.612, 9.365, 10.509], [5.848, 6.997, 8.989], [1.526, 3.075, 7.093], [8.261, 9.441, 5.362], [9.216, 2.413, 10.92], [1.726, 1.472, 7.028], [9.854, 6.84, 11.941], [0.578, 7.831, 11.645], [8.939, 3.014, 6.008], [4.393, 4.19, 7.035], [9.164, 0.213, 7.485], [5.529, 4.785, 5.977], [4.041, 0.932, 10.588], [5.599, 0.946, 6.191], [9.341, 0.075, 5.867], [0.222, 9.275, 12.304], [7.541, 5.536, 7.546], [2.897, 3.779, 6.43], [3.891, 2.317, 12.902], [0.413, 10.182, 5.606], [8.28, 0.438, 8.806], [1.976, 7.226, 12.212], [4.138, 5.215, 8.268], [7.196, 8.347, 5.994], [1.702, 5.276, 10.599], [7.506, 8.121, 11.79], [0.861, 0.13, 10.132], [0.581, 0.251, 11.752], [1.505, 9.3, 9.443], [5.802, 4.016, 12.803], [1.435, 9.415, 7.846], [3.192, 10.084, 5.957], [8.231, 4.339, 5.305], [9.948, 1.386, 11.959], [5.116, 2.912, 7.731], [6.744, 0.899, 8.52], [8.389, 6.712, 9.732], [7.1, 5.345, 5.987], [7.702, 2.66, 7.032], [7.386, 6.855, 8.49], [3.02, 9.114, 9.991], [7.171, 6.848, 5.306], [1.274, 3.795, 10.174], [4.969, 5.758, 9.554], [3.067, 1.636, 11.677], [7.805, 3.029, 11.412], [4.342, 10.026, 9.799], [8.358, 6.826, 11.355], [7.118, 9.532, 11.098], [1.708, 10.411, 6.589], [7.702, 8.119, 7.524], [9.097, 1.572, 5.216], [4.306, 3.821, 13.339], [3.283, 4.912, 12.737], [4.488, 10.1, 8.186], [6.295, 1.896, 7.329], [0.695, 8.032, 10.025], [2.026, 0.632, 12.399], [5.653, 8.899, 6.012], [4.717, 10.113, 6.577], [10.487, 3.394, 6.519], [2.23, 2.785, 10.963], [2.758, 5.949, 11.604], [4.046, 6.367, 10.723], [4.547, 5.82, 24.874], [1.037, 5.893, 21.222], [5.002, 5.875, 19.466], [5.985, 9.323, 23.348], [-0.183, 2.285, 19.519], [3.984, 4.056, 19.171], [2.201, 7.734, 15.191], [7.697, 0.606, 20.743], [2.469, 7.549, 20.774], [6.635, 8.254, 15.216], [7.211, 6.325, 16.918], [6.306, 0.558, 19.299], [2.105, 5.822, 24.823], [0.735, 2.322, 23.342], [9.797, 9.322, 24.874], [4.871, 0.573, 23.056], [3.563, 5.787, 20.956], [4.934, 2.122, 19.418], [8.759, 9.349, 21.01], [10.12, 7.572, 23.06], [5.002, 9.341, 19.567], [4.872, 7.571, 23.061], [2.999, 6.659, 14.709], [10.121, 4.073, 23.058], [10.207, 9.389, 19.482], [2.105, 2.322, 24.816], [0.199, 9.522, 17.42], [8.651, 4.07, 24.451], [5.988, 2.322, 23.353], [7.643, 4.074, 20.756], [9.797, 5.821, 24.874], [7.738, 7.578, 20.76], [3.543, 9.308, 21.052], [4.871, 4.07, 23.06], [2.146, 0.569, 22.861], [4.848, 2.518, 17.346], [0.736, 5.823, 23.348], [2.105, 9.325, 24.821], [3.399, 4.069, 24.448], [7.356, 2.324, 24.83], [7.399, 4.067, 22.867], [6.674, 4.534, 18.905], [2.465, 4.039, 20.758], [-0.186, 5.784, 19.569], [7.398, 0.577, 22.867], [1.036, 2.302, 21.224], [7.398, 7.571, 22.866], [4.546, 9.321, 24.872], [3.399, 0.57, 24.446], [8.799, 2.373, 20.998], [5.985, 5.82, 23.35], [6.248, 5.836, 21.15], [3.4, 7.57, 24.45], [7.356, 9.325, 24.821], [6.257, 9.242, 21.19], [2.149, 4.073, 22.862], [0.996, 9.221, 21.114], [8.65, 7.571, 24.45], [9.799, 2.32, 24.871], [10.12, 0.571, 23.056], [9.766, 5.577, 17.449], [1.056, 4.076, 19.355], [4.546, 2.319, 24.875], [3.539, 2.282, 20.92], [7.958, 3.67, 16.333], [2.414, 0.536, 20.765], [7.356, 5.823, 24.823], [9.092, 0.588, 19.274], [8.816, 5.754, 20.986], [2.148, 7.571, 22.866], [0.736, 9.322, 23.346], [8.651, 0.571, 24.451], [1.089, 0.597, 19.3], [8.081, 9.226, 17.377], [1.766, 7.472, 17.121], [4.856, 7.357, 14.804], [-0.052, 2.086, 17.424], [8.131, 4.849, 17.512], [4.216, 0.458, 15.531], [2.462, 0.72, 16.618], [3.91, 7.594, 19.262], [0.142, 0.584, 15.064], [3.804, 0.479, 19.197], [9.014, 3.992, 19.132], [4.364, 3.95, 14.962], [4.017, 4.052, 16.811], [6.788, 8.217, 17.049], [6.467, 7.597, 19.093], [1.238, 7.35, 19.092], [4.576, 5.693, 17.292], [6.04, 0.272, 13.779], [0.676, 0.625, 16.664], [2.342, 3.975, 16.87], [6.228, 2.48, 21.056], [9.225, 7.564, 19.334], [5.277, 9.127, 17.416]]}, "run_times": ["melt and quench of 2 cells with the learned potential PET-MAD, 64 runs (168 atoms): 3,523 to 6,731 s each on 4 vCPUs (AMD EPYC, Intel Xeon).", "r²SCAN relaxation, 121 runs (168 atoms): 166 to 1,417 s each on 16 vCPUs (AMD EPYC, Intel Xeon).", "HSE06 single point, 3 runs (168 atoms): 482 to 1,076 s each on 16 vCPUs (AMD EPYC, Intel Xeon)."]}